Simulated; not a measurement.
{"series": "On surfaces of ZrF₄, AlCl₃ hands one Cl to a metal atom, and leaves with one of the surface's halogen atoms", "what_changes": "the face or the site", "about": "These values are gathered from the members' own records, and the series may have further members that aren't given here. A pair of members is compared in the methods that have both. The methods disagree on it if two put it in opposite orders, each by more than any stated margin, and it's otherwise too close to tell if one is within that margin. Signs are counted likewise. A percentage is null where the mean size is within the margin. Agreement between methods doesn't show that they're right.", "quantities": [{"quantity": "the largest rise on the whole way from the reactants to the products, any desorption included, in eV", "methods_and_checks": ["A model of a step in thermal atomic layer etching. Materials and reagents are varied systematically, so this pair needn't be a known or workable etch. A star marks what is bound to the surface. Each gas is the one written molecule, though some would condense or form dimers, as those of Al and Ga do strongly. Plane-wave PAW DFT on slabs in the DFT code, with no zero-point terms. A learned potential proposed the structures, r²SCAN+rVV10 converged them, and any other method is a single point on those. This sort missed our check against the temperatures at which chlorosilanes begin to exchange Cl for F on fluoride powders, which tests only an order. Over 14 cases, the path's highest point over the free reagent in r²SCAN+rVV10 put 16 of 22 like pairs (73%) in the measured order, where the mark was 75% and chance gives 50%. No other reagent or sort of surface was tested. Si(CH₃)₄, which doesn't react, lay above SiCl₄ on 5 of the 5 fluorides that have both values, where the mark was 5 of 6. No single step's measured barrier was found. RPBE has no dispersion term, so can put a state that dispersion binds, as it does a large adsorbed molecule, far too high. The methods' agreement is therefore also counted without it. A search with twice the effort and another seed led DFT to a highest saddle or a product over 0.1 eV lower in 8 of 28 repeated cases (by up to 1.19 eV), and to another sort of outcome in 3. On bare oxides alone, it found a lower one in 4 of 7. "], "members": [{"member": "β-ZrF₄(100)", "note": "F* + AlCl₃ → Cl* + AlFCl₂. Al goes to a terminal F of the same Zr atom. The Al–F bond is already made at the path's start, and its forming may have a barrier. In r²SCAN+rVV10 this path's own products lie 1.8 eV above the saddle.", "r²SCAN+rVV10": 1.95, "HSE06-D3(BJ)": 1.74, "rev-vdW-DF2": 1.43, "RPBE": 0.17, "ωB97M-V": 1.89}, {"member": "β-ZrF₄(100) with one added ZrF₄ unit", "note": "F* + AlCl₃ → Cl* + AlFCl₂. Al goes to a bridging F of the same Zr atom. In r²SCAN+rVV10 this path's own products lie 1.3 eV above the saddle. Its starting surface lies 0.1 eV above its lowest form. In r²SCAN+rVV10 it is the leaving molecule's desorption (with any later settling of the surface), after the exchange, from the most strongly bound state that was found, into which no path was calculated. Along the path alone it's 2.06 eV. ", "r²SCAN+rVV10": 2.53, "HSE06-D3(BJ)": 2.43, "rev-vdW-DF2": 2.03, "RPBE": 0.94, "ωB97M-V": 2.47}], "agreement": {"margin": 0.03, "all methods but RPBE": {"on_each_member's_sign": {"agree": 2, "disagree": 0}, "on_each_pair's_order": {"agree": 1, "disagree": 0}}, "all methods": {"on_each_member's_sign": {"agree": 2, "disagree": 0}, "on_each_pair's_order": {"agree": 1, "disagree": 0}}, "HSE06-D3(BJ) against r²SCAN+rVV10": {"on_each_member's_sign": {"agree": 2, "disagree": 0}, "on_each_pair's_order": {"agree": 1, "disagree": 0}, "mean_difference": -0.155, "mean_absolute_difference_as_percent_of_the_mean_size": 6.9, "mean_absolute_difference_in_changes_between_members_as_percent_of_their_mean_size": 19.0}, "rev-vdW-DF2 against r²SCAN+rVV10": {"on_each_member's_sign": {"agree": 2, "disagree": 0}, "on_each_pair's_order": {"agree": 1, "disagree": 0}, "mean_difference": -0.51, "mean_absolute_difference_as_percent_of_the_mean_size": 22.8, "mean_absolute_difference_in_changes_between_members_as_percent_of_their_mean_size": 3.4}, "ωB97M-V against r²SCAN+rVV10": {"on_each_member's_sign": {"agree": 2, "disagree": 0}, "on_each_pair's_order": {"agree": 1, "disagree": 0}, "mean_difference": -0.06, "mean_absolute_difference_as_percent_of_the_mean_size": 2.7, "mean_absolute_difference_in_changes_between_members_as_percent_of_their_mean_size": 0.0}, "RPBE against r²SCAN+rVV10": {"on_each_member's_sign": {"agree": 2, "disagree": 0}, "on_each_pair's_order": {"agree": 1, "disagree": 0}, "mean_difference": -1.69, "mean_absolute_difference_as_percent_of_the_mean_size": 75.2, "mean_absolute_difference_in_changes_between_members_as_percent_of_their_mean_size": 32.8}}}, {"quantity": "the adsorption energy, in eV", "methods_and_checks": ["A model of a step in thermal atomic layer etching. Materials and reagents are varied systematically, so this pair needn't be a known or workable etch. A star marks what is bound to the surface. Each gas is the one written molecule, though some would condense or form dimers, as those of Al and Ga do strongly. Plane-wave PAW DFT on slabs in the DFT code, with no zero-point terms. A learned potential proposed the structures, r²SCAN+rVV10 converged them, and any other method is a single point on those. This sort missed our check against the temperatures at which chlorosilanes begin to exchange Cl for F on fluoride powders, which tests only an order. Over 14 cases, the path's highest point over the free reagent in r²SCAN+rVV10 put 16 of 22 like pairs (73%) in the measured order, where the mark was 75% and chance gives 50%. No other reagent or sort of surface was tested. Si(CH₃)₄, which doesn't react, lay above SiCl₄ on 5 of the 5 fluorides that have both values, where the mark was 5 of 6. No single step's measured barrier was found. RPBE has no dispersion term, so can put a state that dispersion binds, as it does a large adsorbed molecule, far too high. The methods' agreement is therefore also counted without it. A search with twice the effort and another seed led DFT to a highest saddle or a product over 0.1 eV lower in 8 of 28 repeated cases (by up to 1.19 eV), and to another sort of outcome in 3. On bare oxides alone, it found a lower one in 4 of 7. "], "members": [{"member": "β-ZrF₄(100)", "note": "F* + AlCl₃ → Cl* + AlFCl₂. The gas is bound as an adduct, by its Al to the surface's F.", "r²SCAN+rVV10": -1.83, "HSE06-D3(BJ)": -1.65, "rev-vdW-DF2": -1.32, "RPBE": 0.05, "ωB97M-V": -1.75}, {"member": "β-ZrF₄(100) with one added ZrF₄ unit", "note": "F* + AlCl₃ → Cl* + AlFCl₂. The gas is bound as an adduct, by its Al to the surface's F. Its starting surface lies 0.1 eV above its lowest form.", "r²SCAN+rVV10": -1.99, "HSE06-D3(BJ)": -1.85, "rev-vdW-DF2": -1.52, "RPBE": -0.18, "ωB97M-V": -1.97}], "agreement": {"margin": 0.03, "all methods but RPBE": {"on_each_member's_sign": {"agree": 2, "disagree": 0}, "on_each_pair's_order": {"agree": 1, "disagree": 0}}, "all methods": {"on_each_member's_sign": {"agree": 1, "disagree": 1}, "on_each_pair's_order": {"agree": 1, "disagree": 0}}, "HSE06-D3(BJ) against r²SCAN+rVV10": {"on_each_member's_sign": {"agree": 2, "disagree": 0}, "on_each_pair's_order": {"agree": 1, "disagree": 0}, "mean_difference": 0.16, "mean_absolute_difference_as_percent_of_the_mean_size": 8.4, "mean_absolute_difference_in_changes_between_members_as_percent_of_their_mean_size": 25.0}, "rev-vdW-DF2 against r²SCAN+rVV10": {"on_each_member's_sign": {"agree": 2, "disagree": 0}, "on_each_pair's_order": {"agree": 1, "disagree": 0}, "mean_difference": 0.49, "mean_absolute_difference_as_percent_of_the_mean_size": 25.7, "mean_absolute_difference_in_changes_between_members_as_percent_of_their_mean_size": 25.0}, "ωB97M-V against r²SCAN+rVV10": {"on_each_member's_sign": {"agree": 2, "disagree": 0}, "on_each_pair's_order": {"agree": 1, "disagree": 0}, "mean_difference": 0.05, "mean_absolute_difference_as_percent_of_the_mean_size": 2.6, "mean_absolute_difference_in_changes_between_members_as_percent_of_their_mean_size": 37.5}, "RPBE against r²SCAN+rVV10": {"on_each_member's_sign": {"agree": 1, "disagree": 1}, "on_each_pair's_order": {"agree": 1, "disagree": 0}, "mean_difference": 1.85, "mean_absolute_difference_as_percent_of_the_mean_size": 96.6, "mean_absolute_difference_in_changes_between_members_as_percent_of_their_mean_size": 43.8}}}, {"quantity": "the reaction energy, in eV", "methods_and_checks": ["A model of a step in thermal atomic layer etching. Materials and reagents are varied systematically, so this pair needn't be a known or workable etch. A star marks what is bound to the surface. Each gas is the one written molecule, though some would condense or form dimers, as those of Al and Ga do strongly. Plane-wave PAW DFT on slabs in the DFT code, with no zero-point terms. A learned potential proposed the structures, r²SCAN+rVV10 converged them, and any other method is a single point on those. This sort missed our check against the temperatures at which chlorosilanes begin to exchange Cl for F on fluoride powders, which tests only an order. Over 14 cases, the path's highest point over the free reagent in r²SCAN+rVV10 put 16 of 22 like pairs (73%) in the measured order, where the mark was 75% and chance gives 50%. No other reagent or sort of surface was tested. Si(CH₃)₄, which doesn't react, lay above SiCl₄ on 5 of the 5 fluorides that have both values, where the mark was 5 of 6. No single step's measured barrier was found. RPBE has no dispersion term, so can put a state that dispersion binds, as it does a large adsorbed molecule, far too high. The methods' agreement is therefore also counted without it. A search with twice the effort and another seed led DFT to a highest saddle or a product over 0.1 eV lower in 8 of 28 repeated cases (by up to 1.19 eV), and to another sort of outcome in 3. On bare oxides alone, it found a lower one in 4 of 7. "], "members": [{"member": "β-ZrF₄(100)", "note": "F* + AlCl₃ → Cl* + AlFCl₂.", "r²SCAN+rVV10": 0.02, "HSE06-D3(BJ)": 0.02, "rev-vdW-DF2": 0.03, "RPBE": 0.17, "ωB97M-V": 0.04}, {"member": "β-ZrF₄(100) with one added ZrF₄ unit", "note": "F* + AlCl₃ → Cl* + AlFCl₂. The surfaces before and after are each in the lowest form that was found with the ligand on that atom, and not the path's own. Any moves count from a rebuilt surface, 0.06 eV below the prepared one in r²SCAN+rVV10, in which the Zr atom has 6 F as neighbours. r²SCAN+rVV10 chose those forms, and in rev-vdW-DF2, RPBE and HSE06-D3(BJ) the path's own starting surface is lower, and in rev-vdW-DF2, RPBE and HSE06-D3(BJ) the path's own product is lower.", "r²SCAN+rVV10": 0.02, "rev-vdW-DF2": 0.03, "RPBE": 0.11, "HSE06-D3(BJ)": 0.03, "ωB97M-V": 0.05}], "agreement": {"margin": 0.03, "all methods but RPBE": {"on_each_member's_sign": {"agree": 0, "disagree": 0, "too_close_to_tell": 2}, "on_each_pair's_order": {"agree": 0, "disagree": 0, "too_close_to_tell": 1}}, "all methods": {"on_each_member's_sign": {"agree": 0, "disagree": 0, "too_close_to_tell": 2}, "on_each_pair's_order": {"agree": 0, "disagree": 0, "too_close_to_tell": 1}}, "HSE06-D3(BJ) against r²SCAN+rVV10": {"on_each_member's_sign": {"agree": 0, "disagree": 0, "too_close_to_tell": 2}, "on_each_pair's_order": {"agree": 0, "disagree": 0, "too_close_to_tell": 1}, "mean_difference": 0.005, "mean_absolute_difference_as_percent_of_the_mean_size": null, "mean_absolute_difference_in_changes_between_members_as_percent_of_their_mean_size": null}, "rev-vdW-DF2 against r²SCAN+rVV10": {"on_each_member's_sign": {"agree": 0, "disagree": 0, "too_close_to_tell": 2}, "on_each_pair's_order": {"agree": 0, "disagree": 0, "too_close_to_tell": 1}, "mean_difference": 0.01, "mean_absolute_difference_as_percent_of_the_mean_size": null, "mean_absolute_difference_in_changes_between_members_as_percent_of_their_mean_size": null}, "ωB97M-V against r²SCAN+rVV10": {"on_each_member's_sign": {"agree": 0, "disagree": 0, "too_close_to_tell": 2}, "on_each_pair's_order": {"agree": 0, "disagree": 0, "too_close_to_tell": 1}, "mean_difference": 0.025, "mean_absolute_difference_as_percent_of_the_mean_size": null, "mean_absolute_difference_in_changes_between_members_as_percent_of_their_mean_size": null}, "RPBE against r²SCAN+rVV10": {"on_each_member's_sign": {"agree": 0, "disagree": 0, "too_close_to_tell": 2}, "on_each_pair's_order": {"agree": 0, "disagree": 0, "too_close_to_tell": 1}, "mean_difference": 0.12, "mean_absolute_difference_as_percent_of_the_mean_size": null, "mean_absolute_difference_in_changes_between_members_as_percent_of_their_mean_size": null}}}]}